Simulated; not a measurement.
{"material": "amorphous La₀.₇Ba₀.₃O₁.₃₅ on Si", "family": "amorphous insulators on silicon, germanium and other cubic channels", "design": {"channel": "Si", "host": "La", "guest": "Ba", "share": 0.3, "nitrogen": 0}, "what": "band alignment of amorphous La₀.₇Ba₀.₃O₁.₃₅ and Si(001), as the mean of 10 stacks", "method": "A stack is periodic, with two abrupt interfaces on Si(001), and has no native oxide, interlayer, hydrogen or fixed charge. The insulator has just enough extra anions to take the electrons of the faces' cut bonds. The insulator was melted and quenched between the faces by the learned potential PET-MAD, with every mass set to 25 u, under restraints that keep the channel whole, its back bonds free of anions, the anions apart and the film unpolarised. Then r²SCAN relaxed it for up to about eight steps at one k-point, with the channel's inner planes held, and lined up the two sides by the potentials at their atoms. The insulator's edges are medians over 6 cells of the glass alone, which PET-MAD quenched and r²SCAN relaxed. They are from PBE0 with 1/ε∞ of exact exchange, in one snapshot of PET-MAD's zero-point and 300 K vibrations. The channel's edges are HSE06's at r²SCAN's lattice, with the valence edge raised as spin–orbit coupling raises r²SCAN's. The code is our DFT code, but for the channel's lattice and spin–orbit shift and the glass's ε∞, which are VASP's. The optical permittivity is from r²SCAN in VASP.", "check_against_measurements": {"summary": "This method failed its check, against internal photoemission from one group on 12 channels and photoemission from seven groups on silicon. Between channels, a change in the insulator's conduction edge over the channel's valence edge was 0.68 eV off (root mean square), where 0.5 was allowed and predicting no change gives 0.70. A change of insulator was 0.69 eV off for electrons, against 0.64, and 0.87 for holes, against 0.92. Without silica, both were about twice as far off as predicting no change. Against internal photoemission, the conduction edges of insulators other than silica lay 0.5 eV too low on silicon, on average, and 0.5 eV too high on germanium. Barriers for holes were 0.7 eV too high on average, and Al₂O₃'s and HfO₂'s on silicon 0.9 to 2.3 eV too high. Nine of the alloy channels weren't compared, SiGe among them. The channel's gap, which the barrier for electrons subtracts, is unchecked, as are the density, the permittivity and the bonds.", "properties": {}}, "caveats": ["The potential feels no long-range field, and it sets where the ions near the interface end up, and so the interface's dipole. Melting eight pairs again in r²SCAN moved their mean barriers by up to 0.7 eV, and the standard errors leave that out.", "A stack has a gap if r²SCAN gives it over 0.3 eV at its one k-point. The others are averaged in, and the mean is unsound if they are the majority.", "By our own rule, a cell is partly crystallised if its cations' strongest Bragg peak is over half a perfect crystal's. Glassy ones have 0.15 to 0.4 of it, and some lie between.", "The hybrid's gaps of these glasses can miss those of real films by about 2 eV either way. Silica's is 9.9 eV against a measured 8.9 (Afanas'ev and Stesmans, 2000)."], "against_photoemission": "This very pair wasn't compared. In the check's AlLaO₃ on Si, the insulator's conduction edge over the channel's valence edge is within 0.1 eV of one group's measured value, and the barrier for holes is 0.36 eV above what follows from that group's gap of the insulator. In the check's LaLuO₃ on Si, the insulator's conduction edge over the channel's valence edge is 0.12 eV below one group's measured value, and the barrier for holes is 0.21 eV above what follows from that group's gap of the insulator. In the check's LaScO₃ on Si, the insulator's conduction edge over the channel's valence edge is 0.18 eV below one group's measured value, and the barrier for holes is within 0.1 eV of what follows from that group's gap of the insulator. This design may miss by another amount.", "percent_of_stacks_with_a_gap": 90.0, "channel_gap_ev": 1.117, "values": {"electron_barrier_ev": 1.334, "hole_barrier_ev": 2.207, "insulator_gap_ev": 4.658, "density_g_cm3": 5.517, "optical_permittivity": 3.842}, "standard_errors_of_sampling": {"electron_barrier_ev": 0.135, "hole_barrier_ev": 0.127, "insulator_gap_ev": 0.107, "density_g_cm3": 0.04, "optical_permittivity": 0.032}, "standard_deviation_between_stacks_ev": 0.358, "with_the_glass_edges_from": {"r2scan": {"electron_barrier_ev": 0.699, "hole_barrier_ev": 1.265}, "hse06": {"electron_barrier_ev": 0.957, "hole_barrier_ev": 1.936}, "dielectric_dependent_pbe0_at_rest": {"electron_barrier_ev": 1.324, "hole_barrier_ev": 2.372}}, "partly_crystallised_but_counted_with_the_rest": {"stacks": "1 of 10", "cells_of_the_glass": "0 of 6"}, "definitions": "The barrier for holes is the channel's valence edge less the insulator's, and that for electrons is the insulator's conduction edge less the channel's. By our own rule, the glass's valence edge passes over one filled level for every 20 anions, which in oxides usually puts it 0.2 to 0.7 eV under the highest, and with nitrogen can put it further. Its conduction edge passes over up to as many empty levels that are spread over fewer than ten atoms.", "run_times": ["r²SCAN and HSE06 on the channel's crystal in our DFT code (8 atoms): 26 s on 16 vCPUs (Intel Xeon).", "melt, quench and vibrations of the glass with PET-MAD, 6 runs (94 atoms): 910 to 2,899 s each on 4 vCPUs (AMD EPYC, Intel Xeon).", "r²SCAN relaxation of the glass in our DFT code, 6 runs (94 atoms): 314 to 965 s each on 16 vCPUs (AMD EPYC, Intel Xeon).", "levels of the glass in our DFT code, once with HSE06 and twice with dielectric-dependent PBE0, 6 runs (94 atoms): 373 to 571 s each on 16 vCPUs (AMD EPYC, Intel Xeon).", "melt and quench of the insulator on the channel with PET-MAD, 10 runs (205 atoms): 444 to 1,368 s each on 16 vCPUs (AMD EPYC, Intel Xeon).", "r²SCAN relaxation of the stack in our DFT code, 10 runs (205 atoms): 143 to 849 s each on 16 vCPUs (AMD EPYC, Intel Xeon)."]}